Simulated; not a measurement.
{"material": "amorphous Al₈₈Nb₇Ti₅ oxide", "family": "optical oxide films and glasses", "design": {"base": "Al", "second": "Nb", "second_percent": 7, "third": "Ti", "third_percent": 5, "fourth": null, "fourth_percent": 0}, "nominal_atomic_percent": {"Al": 33.91, "Nb": 2.7, "O": 61.46, "Ti": 1.93}, "method": "One cell of this glass, which learned potentials quenched from the melt and DFT then relaxed. One cell's values scatter about the glass's. Springs kept the hot anions from pairing. So fast a quench leaves more disorder than a real glass has, and the composition may really crystallise or unmix. VASP then calculated the cells in r²SCAN+rVV10 at one k-point, without spin. A cell counts as relaxed if no force is over 0.15 eV/Å. A learned potential proposes how the ions follow a strain or a field, and directions in which it slides are pinned. That can leave one cell's modulus a fifth too high. The moduli are Voigt's averages, an upper bound. Neighbours are counted within 1.32 times the cation's usual distance to its three nearest anions, and their means are over the cations. The mean bond length averages each kind of bond's median. The formation energy is from the elements' crystals and molecules, whose runs had their own cutoff and k-meshes, with no correction. The electrons' responses are plain r²SCAN's. The spectrum is of independent electrons on a finer mesh, with the empty bands raised by HSE06's shift. Tauc's line is fitted where α is 30,000 to 200,000 per cm, and no gap is given where it ends well below the cells' lowest transitions. The index is at 633 nm, from ε∞ in a finite field, with that spectrum's dispersion.", "check_against_measurements": {"summary": "Against measurements on dense films and bulk glasses of oxides and oxynitrides, this method's mean error, and its root-mean-square error in a change, were: density 1% low and 5% (45 cases); Young's modulus 18% low and 21% (29 cases); index 1% high and 3% (34 cases); dielectric constant κ 3% low and 37% (76 cases); Tauc gap 13% low and 23% (31 cases, and 1 with no value). Over amorphous materials of all sorts, they were 1% high and 2% for 50 bond lengths, and 1% high and 13% for 53 coordination numbers. No formation energy or thermal conductivity was compared.", "properties": {"density": {"bar": "met", "least_change_taken_as_resolved": "12%"}, "Young's modulus": {"bar": "missed, with an error in a change of 21% (23% among films), against a bar of 11% and 64% for predicting no change", "least_change_taken_as_resolved": "26%"}, "refractive index": {"bar": "missed, with an error in a change of 4.1% among films, against a bar of 3.5% and 19% for predicting no change", "least_change_taken_as_resolved": "7%"}, "dielectric constant κ": {"bar": "missed, with an error in a change of 37% (45% among films), against a bar of 15% and 90% for predicting no change", "least_change_taken_as_resolved": "57%"}, "Tauc gap": {"bar": "missed, with an error in a change of 23%, against a bar of 9% and 39% for predicting no change", "least_change_taken_as_resolved": "26%"}, "mean bond length": {"bar": "missed, with an error in a change of 2.7% among films, against a bar of 2% and 22% for predicting no change", "least_change_taken_as_resolved": "4%"}, "mean coordination number": {"bar": "missed, with an error in a change of 13% (15% among films), against a bar of 10% and 69% for predicting no change", "least_change_taken_as_resolved": "17%"}}}, "atoms_in_the_cell": {"Al": 33, "Nb": 3, "O": 61, "Ti": 2}, "density_g_per_cm3": 3.469, "youngs_modulus_gpa": 162.256, "mean_coordination": 4.789, "mean_bond_length_angstrom": 1.836, "formation_energy_ev_per_atom": -3.197, "static_dielectric_constant": 9.457, "refractive_index": 1.784, "tauc_gap_ev": 4.559, "bulk_modulus_gpa": 124.19, "shear_modulus_gpa": 63.27, "electronic_dielectric_constant": 3.109, "hse06_gap_between_levels_at_gamma_ev": 4.876, "failures": [], "structure_from_the_learned_potential": {"cubic_cell_side_angstrom": 10.251, "positions_angstrom": {"Al": [[4.126, 3.102, 8.454], [9.88, 6.779, 2.348], [1.48, 8.979, 10.012], [5.586, 7.421, 1.458], [7.164, 4.974, 3.311], [0.789, 0.376, 4.441], [4.921, 5.691, 6.977], [0.856, 6.038, 10.161], [3.796, 9.646, 5.111], [7.676, 3.807, 5.935], [5.721, 7.127, 4.522], [1.906, 9.9, 7.293], [9.903, 1.669, 6.493], [2.002, 5.015, 7.622], [9.302, 9.144, 8.118], [4.95, 2.336, 6.083], [3.766, 6.963, 9.477], [6.61, 0.184, 0.3], [7.186, 1.045, 7.591], [6.5, 8.322, 8.26], [5.734, 10.109, 3.127], [4.139, 1.661, 0.727], [9.15, 4.528, 8.156], [1.468, 2.929, 9.977], [7.708, 6.655, 6.359], [8.494, 8.148, 0.465], [4.983, 4.397, 1.093], [8.367, 8.926, 3.896], [1.482, 0.764, 1.954], [7.967, 5.42, 0.828], [4.376, 10.058, 8.35], [3.744, 2.184, 3.518], [2.26, 4.957, 2.133]], "Nb": [[8.612, 1.81, 3.104], [0.519, 7.516, 5.586], [2.837, 4.884, 4.844]], "O": [[1.704, 9.348, 1.462], [6.028, 7.007, 7.102], [0.466, 5.33, 8.492], [9.457, 6.37, 5.916], [2.156, 1.371, 3.472], [0.613, 8.697, 7.27], [3.089, 6.211, 3.268], [6.755, 2.268, 6.353], [4.442, 6.098, 5.338], [2.339, 1.736, 0.732], [4.534, 0.998, 4.838], [4.715, 3.13, 10.112], [6.656, 4.328, 1.618], [3.495, 9.381, 6.79], [9.834, 9.247, 4.866], [3.719, 3.739, 2.175], [8.867, 8.281, 2.256], [7.383, 7.813, 4.886], [9.683, 1.657, 4.758], [10.194, 2.155, 9.573], [0.614, 7.186, 3.758], [1.322, 6.562, 1.638], [4.923, 0.474, 9.992], [10.164, 0.566, 2.694], [7.285, 1.614, 9.261], [4.177, 3.396, 4.758], [8.443, 4.237, 9.791], [7.756, 3.277, 4.052], [2.013, 3.973, 6.222], [8.188, 7.897, 7.648], [6.08, 9.933, 7.553], [6.189, 9.2, 1.658], [7.061, 6.929, 0.478], [2.411, 10.051, 8.957], [2.425, 3.471, 8.629], [4.553, 5.997, 0.498], [9.266, 3.238, 6.908], [4.975, 3.943, 7.169], [4.997, 8.777, 4.175], [9.97, 8.995, 9.774], [3.89, 8.09, 1.721], [1.588, 4.268, 3.616], [4.819, 8.293, 9.062], [1.949, 6.391, 6.119], [1.233, 0.876, 6.253], [9.347, 2.924, 1.806], [7.743, 5.075, 7.32], [3.561, 5.837, 8.128], [9.464, 6.545, 0.398], [2.033, 7.328, 9.622], [4.752, 1.238, 2.342], [4.27, 1.573, 7.601], [7.504, 9.209, 9.625], [2.236, 9.173, 4.332], [6.967, 5.305, 5.076], [7.401, 0.2, 3.738], [8.664, 5.531, 2.537], [1.453, 4.452, 0.601], [5.982, 6.432, 2.928], [7.631, 1.231, 1.381], [8.883, 0.481, 7.368]], "Ti": [[2.471, 7.891, 2.713], [8.593, 2.436, 0.113]]}}, "structure_relaxed_by_dft": {"cubic_cell_side_angstrom": 10.236, "positions_angstrom": {"Al": [[4.121, 3.098, 8.438], [9.868, 6.774, 2.341], [1.482, 8.958, 10.005], [5.582, 7.416, 1.454], [7.153, 4.967, 3.301], [0.79, 0.386, 4.444], [4.919, 5.683, 6.962], [0.853, 6.026, 10.146], [3.8, 9.612, 5.11], [7.65, 3.813, 5.925], [5.728, 7.096, 4.523], [1.912, 9.891, 7.293], [9.898, 1.684, 6.492], [1.993, 5.015, 7.61], [9.292, 9.139, 8.108], [4.941, 2.319, 6.068], [3.764, 6.947, 9.461], [6.602, 0.184, 0.31], [7.178, 1.044, 7.574], [6.494, 8.31, 8.25], [5.726, 10.096, 3.138], [4.133, 1.652, 0.725], [9.126, 4.532, 8.139], [1.459, 2.917, 9.963], [7.703, 6.665, 6.342], [8.483, 8.142, 0.459], [4.972, 4.384, 1.093], [8.363, 8.923, 3.888], [1.479, 0.751, 1.953], [7.956, 5.416, 0.821], [4.377, 10.038, 8.341], [3.743, 2.174, 3.507], [2.253, 4.949, 2.128]], "Nb": [[8.604, 1.819, 3.099], [0.534, 7.516, 5.58], [2.827, 4.866, 4.849]], "O": [[1.691, 9.322, 1.47], [6.012, 7.018, 7.061], [0.457, 5.324, 8.481], [9.447, 6.376, 5.904], [2.158, 1.355, 3.471], [0.617, 8.691, 7.263], [3.083, 6.2, 3.261], [6.741, 2.265, 6.344], [4.427, 6.076, 5.319], [2.331, 1.726, 0.735], [4.544, 0.971, 4.823], [4.708, 3.12, 10.096], [6.649, 4.317, 1.609], [3.495, 9.356, 6.789], [9.828, 9.24, 4.859], [3.711, 3.726, 2.178], [8.858, 8.279, 2.252], [7.383, 7.812, 4.87], [9.677, 1.669, 4.756], [10.17, 2.145, 9.556], [0.609, 7.176, 3.752], [1.322, 6.551, 1.636], [4.918, 0.466, 9.979], [10.142, 0.574, 2.69], [7.266, 1.615, 9.243], [4.176, 3.37, 4.75], [8.424, 4.24, 9.769], [7.737, 3.284, 4.056], [2.001, 3.946, 6.223], [8.182, 7.888, 7.644], [6.076, 9.915, 7.537], [6.185, 9.186, 1.667], [7.046, 6.923, 0.462], [2.418, 10.03, 8.956], [2.421, 3.469, 8.624], [4.541, 5.979, 0.496], [9.244, 3.246, 6.899], [4.964, 3.936, 7.149], [4.991, 8.743, 4.165], [9.959, 8.984, 9.763], [3.887, 8.08, 1.701], [1.579, 4.263, 3.612], [4.82, 8.276, 9.052], [1.95, 6.362, 6.118], [1.238, 0.881, 6.253], [9.323, 2.942, 1.797], [7.721, 5.087, 7.305], [3.557, 5.829, 8.109], [9.451, 6.541, 0.398], [2.03, 7.311, 9.608], [4.755, 1.233, 2.335], [4.254, 1.564, 7.587], [7.493, 9.203, 9.612], [2.232, 9.141, 4.347], [6.942, 5.323, 5.061], [7.396, 0.208, 3.741], [8.65, 5.528, 2.532], [1.437, 4.437, 0.603], [5.976, 6.422, 2.917], [7.615, 1.243, 1.38], [8.875, 0.485, 7.354]], "Ti": [[2.479, 7.874, 2.714], [8.562, 2.438, 0.108]]}}, "run_times": ["melt and quench on the learned potential PET-MAD-S 1.6 (with VASP's single points, to correct its pressure), 6 runs (98 to 104 atoms): 5,144 to 6,504 s each on 4 vCPUs (AMD EPYC).", "r²SCAN+rVV10 relaxation in VASP, 6 runs (98 to 104 atoms): 306 to 693 s each on 16 vCPUs (AMD EPYC, Intel Xeon).", "r²SCAN response to a field in VASP, 4 runs (98 to 104 atoms): 586 to 1,957 s each on 16 vCPUs (AMD EPYC, Intel Xeon).", "r²SCAN+rVV10 force constants in VASP, 4 runs (98 to 104 atoms): 557 to 873 s each on 16 vCPUs (AMD EPYC, Intel Xeon).", "r²SCAN+rVV10 elastic constants in VASP, 6 runs (98 to 104 atoms): 736 to 1,431 s each on 16 vCPUs (AMD EPYC).", "HSE06 levels in VASP, 4 runs (98 to 104 atoms): 94 to 172 s each on 16 vCPUs (AMD EPYC, Intel Xeon).", "r²SCAN optical spectrum in VASP, 4 runs (98 to 104 atoms): 450 to 727 s each on 16 vCPUs (AMD EPYC)."]}